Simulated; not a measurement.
{"formula": "Fe2O(SO4)2·8H2O", "space_group": "P-1", "property": "magnetocrystalline anisotropy and orbital moments", "method": {"name": "r²SCAN with spin–orbit coupling, in the projected form, by second variation, without the spins' canting", "program": "dft", "known_error": "On insulators with first-row d³ or high-spin d⁵ ions in our tests, it missed the measured anisotropy by up to 0.35 meV per magnetic atom. On eight of those in the DFT code, second variation missed by up to 0.13 meV, which was half of that crystal's measured value, and gave the wrong sign for one with a tiny anisotropy. r²SCAN has no unique form for spins that can tilt. On 60 random magnets with small cells, in the DFT code but with older PAW data and coarser k-meshes, the spin–orbit part in its multicollinear form, which we trust less, differed from the projected form's by a median of 21%, and had the other sign for 6."}, "notes": ["These values belong to the calculated collinear order, which may well not be the real one, and another order would have others.", "The anisotropy is for 0 K, and includes the dipolar energy. We haven't tested the orbital moments against measurements.", "The remaining notes are on the crystal's structure and ground state.", "In our tests on oxides, the gap in r²SCAN with a U missed measured ones by 0.5 eV on average, and was about as often too wide as too narrow.", "r²SCAN+U+rVV10 can choose the wrong magnetic order, or give one to a crystal that really has none."], "values": {"anisotropy_constant_MJ_per_m3": 0.031, "anisotropy_energy_meV_per_magnetic_atom": 0.032, "easy_axis": "[1 −0.82 0.51]", "hard_axis": "[−0.62 0.64 1]", "direction_is_clear_of_the_known_error": false, "orbital_moments_μB": {"spins along [1 −0.82 0.51]": {"Fe1": 0.016, "Fe2": 0.015}, "spins along [1 0.79 0.13]": {"Fe1": 0.015, "Fe2": 0.015}}}, "structure": {"cell": {"a": 7.104, "b": 8.876, "c": 10.861, "alpha": 106.58, "beta": 89.07, "gamma": 91.28}, "sites": [["Fe", "2i", 0.1616, 0.1005, 0.0414], ["Fe", "2i", 0.199, 0.8287, 0.7355], ["H", "2i", 0.0079, 0.2631, 0.9028], ["H", "2i", 0.0761, 0.3063, 0.7227], ["H", "2i", 0.0178, 0.0538, 0.6771], ["H", "2i", 0.1427, 0.3762, 1.0061], ["H", "2i", 0.1433, 0.7058, 0.2678], ["H", "2i", 0.1599, 0.9734, 0.5642], ["H", "2i", 0.2443, 0.5985, -0.027], ["H", "2i", 0.2847, 0.3649, 0.5949], ["H", "2i", 0.2731, 0.1047, 0.433], ["H", "2i", 0.2961, 0.6479, 0.485], ["H", "2i", 0.3245, 0.5652, 0.7642], ["H", "2i", 0.3838, 0.3164, 0.7078], ["H", "2i", 0.3677, 0.5728, 0.0801], ["H", "2i", 0.3971, 0.959, 0.4236], ["H", "2i", 0.4718, 0.702, 0.8302], ["H", "2i", 0.4782, 0.711, 0.5698], ["S", "2i", 0.1927, 0.3717, 0.322], ["S", "2i", 0.4704, 0.9018, 0.1514], ["O", "2i", 0.0159, 0.6459, 0.6767], ["O", "2i", 0.0284, 0.7544, 0.2523], ["O", "2i", 0.0514, 0.2855, 0.9929], ["O", "2i", 0.0799, 0.9433, 0.8867], ["O", "2i", 0.0718, 0.951, 0.6303], ["O", "2i", 0.2452, 0.5364, 0.3382], ["O", "2i", 0.2667, 0.2744, 0.1955], ["O", "2i", 0.2873, 0.3827, 0.6879], ["O", "2i", 0.2746, 0.3149, 0.4243], ["O", "2i", 0.2789, 0.9401, 0.1191], ["O", "2i", 0.2889, 0.5176, 0.0087], ["O", "2i", 0.3127, 0.0324, 0.4795], ["O", "2i", 0.3376, 0.6782, 0.8153], ["O", "2i", 0.3429, 0.7251, 0.5635], ["O", "2i", 0.4157, 0.1474, 0.9684], ["O", "2i", 0.4423, 0.9559, 0.7592], ["O", "2i", 0.4543, 0.7762, 0.2139]], "relaxed_in": "r²SCAN+U+rVV10 (U = 2.5 eV on Fe)", "starting_structure": "a measured one from the Crystallography Open Database"}, "ground_state": {"method": "r²SCAN+U+rVV10", "program": "dft", "energy_above_hull_meV_per_atom": 4, "magnetic_order": "ferrimagnetic", "kind_of_order_is_decided_in_this_method": false}, "notes_on_the_results": {"notes": ["In the calculated order, spins are parallel out to 2.87 Å, and opposed in all of the Fe1–Fe2 pairs at 3.44 Å and in all at 3.51 Å. An element's sites are numbered as they come in the structure. The real crystal's pattern can be another.", "Spin–orbit coupling is added to the collinear state by second variation. In r²SCAN the spin moments within atomic spheres are Fe1 3.86, Fe2 −3.81, O1 −0.07, O3 0.04, O4 0.10, O5 −0.04, O7 0.05, O10 0.05, O13 −0.03, O15 0.05, O16 −0.06 μB. This calculation leaves out the U, so its moments and gap differ from the ground state's. Without spin–orbit coupling, and on a rough k-mesh, the gap is about 2.1 eV.", "The easiest direction comes out as [1 −0.82 0.51]. Spins along [1 0.79 0.13] cost 0.0316 meV per magnetic atom more, and along [−0.62 0.64 1], the hardest, 0.1521. The barrier between the first two is K = 0.0309 MJ/m³. K is less than semilocal functionals usually miss by in an insulator, so which direction is easier isn't settled.", "In meV per magnetic atom, the energy along [1 0.79 0.13] less that along [1 −0.82 0.51] is made of +0.049 from spin–orbit coupling in second variation and −0.017 from the dipolar fields between the atoms (without a sample's shape). Half the change in each element's spin–orbit energy is Fe +0.047, H +0.000, S −0.002, O +0.004. That splits what two elements cause together equally between them, and would add up to the first part if second order were exact.", "Orbital moments are means over a site's atoms, projected on orthogonalised (Löwdin) atomic orbitals, in second variation, and positive where parallel to the atom's spin.", "The dipolar part is summed over the spin density of the run without spin–orbit coupling. It leaves out each atom's field on itself, taking an atom to be all the points that lie nearest to it. With touching spheres as the atoms, it would be −0.014 meV per magnetic atom, in place of −0.017.", "In its projected form, r²SCAN sees the spin density only along the direction that is being tested, so a tilt of the spins away from that direction has no exchange field. Symmetry lets the spins cant when they lie along some of these directions. The projected form leaves out the energy of that canting, which can exceed the whole anisotropy, and reverse its sign. Second variation in the multicollinear form, which includes canting but can also give an ion a false anisotropy, above all one of spin ½, would make the whole energy along [1 0.79 0.13] less that along [1 −0.82 0.51] +0.061 meV per magnetic atom, in place of +0.032.", "The finest k-mesh has 144 points, with a smearing of 0.05 eV. The directions are compared by their free energies at that smearing. The PAW data and the cutoff, of 594 eV, are the defaults of the DFT code.", "The remaining notes are on the crystal's structure and ground state.", "Its opposed Fe moments are equal, as in an antiferromagnet, and it counts as ferrimagnetic only because no symmetry relates their sites."]}, "run_times": {"this_property": ["r²SCAN single point (74 atoms, 18 k-points, spin-polarised): 38 s on 8 vCPUs (Intel Xeon).", "NumPy and SciPy, dipolar sum over the spin density: 91 s on 8 vCPUs (Intel Xeon).", "r²SCAN single point with force-theorem magnetic anisotropy, continued from the converged state, 3 runs (74 atoms, 18 k-points, spin-polarised): from 1.7 min to 7.7 min (144-point k-mesh for the non-self-consistent bands) on 8 vCPUs (Intel Xeon), summing to 17 min.", "Together these used 2.5 vCPU-hours."]}}